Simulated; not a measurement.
{"material": "ZrO2 with Sm on 12.5% of the cation sites and compensating vacancies on 3.12% of the O sites, stress-free", "series": ["ZrO2 with 4 X on cation sites and 2 anion vacancies, in a cell of 32 formula units, stress-free: the element X changes", "Fluorite oxides with 4 Sm on cation sites and 2 anion vacancies, in a cell of 32 formula units, stress-free: the host changes", "ZrO2 with 2n Sm on cation sites and n anion vacancies, in a cell of 32 formula units, stress-free: the number n changes"], "method": "Plane-wave PAW DFT in our DFT code, with static nuclei, in a neutral periodic cell of 32 formula units, Zr28Sm4O62. Structures were searched with the learned potential PET-MAD, which also proposed the steps, and relaxed on r²SCAN+rVV10's forces at the k-point (¼, ¼, ¼). Values in r²SCAN, PBEsol and LDA are each relaxed again in that functional, on its own lattice, and HSE06's are single points on the r²SCAN+rVV10 structures. Energies, gaps and charges are taken on four k-points that include Γ, after a search for lower electronic states, which also tries spin in the main method, and in the others if the gap is narrow. A gap is between the last filled and the first empty level there, a defect's included. The smooth cutoff is centred at 570 eV, or 510 eV in HSE06. The cell's edges are free and its angles held. The polar phase's long axis is a, its polar and spacer layers alternate along b, and its polar axis is c. Space groups are those of the pure oxides. The starting state was tested for a plateau by relaxing its atoms further, towards 0.001 eV/Å, and then its cell if they moved, and any fall of over 0.5 meV per formula unit was kept. The reversed states and any minimum on a route weren't tested so. The cations are in one fixed quasi-random arrangement. The 4f shell of Sm is held in the core. Coordinations are Hoppe's effective ones, with their weighted bond lengths. The dopants' and vacancies' sites aren't searched again in the reversed state, so it can differ in energy. Uniform reversal is a climbing elastic band on which the rows of anions along c are held in step, as is the ions' net shift along a and b. The atoms are otherwise free. A barrier is its top over the starting state. That top wasn't tested for a second unstable direction, so a lower way may lie beside it. The polarisation is half the charge that a reversal moves along c, by Berry phases. Those phases, and the images' and the reversed state's energies, are at (¼, ¼, ¼). The steepest slope is the field along c at which the band's own path would run downhill throughout. Nothing is relaxed in a field, so it only estimates the intrinsic coercive field. Real films switch by nuclei and moving walls, at lower fields.", "known_errors": ["The checks against measurements give mean differences, for r²SCAN+rVV10 unless another method is named. Our marks were set beforehand. A value's is in brackets, and changes between compositions or stresses have to be within 50% of their size, with 80% going the right way.", "The polarisation by the tetragonal route, against spontaneous ones inferred from Y-doped HfO2 films: 12% off on 3 values (mark 20%). This met our marks.", "That polarisation, against √3 times the remanent one of (111) HfO2 films with Ce, Y or Zr: 2.1 times as large on 5 values (mark 20%); the changes are 46% off; 2 of 2 go the right way. This missed our marks. A remanent value counts only the part of a film that is polar and switches.", "The steepest slope of a uniform reversal's energy against its polarisation, on the route where it's least, against the coercive fields along c of (111) HfO2 films with Ce, Y or Zr: 7.7 times as large on 5 values (mark 50%). This missed our marks. Films switch by nuclei and moving walls.", "Barriers have no measured values. Other dopants weren't checked, nor the effects of vacancies or strain.", "VASP's r²SCAN+rVV10 differs by 4% on 22 barriers (of 74 meV per formula unit on average).", "In undoped crystals, on 24 barriers (of 106 meV per formula unit on average), the differences from the RPA are 5% for r²SCAN+rVV10, 7% for r²SCAN, 5% for PBEsol, 9% for LDA and 12% for HSE06.", "The free path is searched twice, the second time harder, and the lower sound one is kept. ", "Our DFT code warns that the Berry phases' mesh is coarse, but 2×2×4 k-points changed 15 polarisations by 0.3% at most.", "Another quasi-random arrangement of the dopants changed 48 uniform barriers by 11% on average, and 37 meV per formula unit at most."], "doubts": ["Some of these results are doubtful; see the notes after them."], "starting_state": {"r²SCAN+rVV10": {"a_b_c_A": [5.299, 5.117, 5.177], "volume_per_cation_site_A3": 35.1, "by_element": {"Sm": {"coordination": 7.0, "bond_A": 2.355, "bader_charge_e": 2.21}, "Zr": {"coordination": 6.5, "bond_A": 2.138, "bader_charge_e": 2.68}, "O": {"coordination": 3.3, "bond_A": 2.151, "bader_charge_e": -1.35}}, "mean_anion_shifts_from_fluorite_A": {"tetragonal_along_a": 0.308, "polar_along_c": 0.233, "antipolar_along_c": 0.225}}, "gap_eV": {"r²SCAN+rVV10": 3.95, "HSE06": 5.05}}, "uniform_reversal": {"by the tetragonal structure": {"motion": "The threefold oxygens go back through their fluorite sites, and the same layers end polar.", "no_band_to_a_reversed_state": "In r²SCAN+rVV10 the reversed state relaxed to a structure nearer to the tetragonal phase. It ended 0.27 Å rms from the pure tetragonal phase, with 2 atoms over 0.7 Å from its sites, and 15% of the way to the antipolar phase.", "r²SCAN+rVV10": {"tetragonal_minimum": "a distorted one, in which only 48% of the Hf and Zr that could have eight bonds keep them", "anions'_mean_travel_against_the_cations_A": 0.213, "effective_charge_of_an_anion_over_that_travel_e": -2.03, "images": {"charge_switched_uC_per_cm2": [0.0, 4.9, 10.2, 17.5, 26.1, 34.1, 38.1], "energy_meV_per_formula_unit": [0.0, 2.7, 5.1, -0.9, -16.4, -29.4, -33.8], "largest_force_left_eV_per_A": 0.04}}, "top": {"r²SCAN+rVV10": {"a_b_c_A": [5.265, 5.129, 5.174], "volume_per_cation_site_A3": 34.94, "by_element": {"Sm": {"coordination": 7.2, "bond_A": 2.363, "bader_charge_e": 2.21}, "Zr": {"coordination": 6.4, "bond_A": 2.137, "bader_charge_e": 2.68}, "O": {"coordination": 3.2, "bond_A": 2.153, "bader_charge_e": -1.35}}, "mean_anion_shifts_from_fluorite_A": {"tetragonal_along_a": 0.269, "polar_along_c": 0.167, "antipolar_along_c": 0.144}}, "gap_eV": {"r²SCAN+rVV10": 4.14, "HSE06": 5.24}}}, "with the layers changing roles": {"motion": "The spacer layers turn polar as the polar ones turn into spacers. Halfway is the Pbcn structure, or the tetragonal one where the antipolar shift vanishes.", "no_band_to_a_reversed_state": "In r²SCAN+rVV10 the reversed state relaxed to a structure nearer to the tetragonal phase. It ended 0.27 Å rms from the pure tetragonal phase, with 2 atoms over 0.7 Å from its sites, and 15% of the way to the antipolar phase."}, "across the cation planes": {"motion": "The threefold oxygens go on through a plane of cations, by the Pbcm structure. That moves charge the opposite way to the other two routes.", "no_band_to_a_reversed_state": "In r²SCAN+rVV10 the reversed state relaxed to a structure nearer to the tetragonal phase. It ended 0.26 Å rms from the pure tetragonal phase, with 1 atom over 0.7 Å from its sites, and 19% of the way to the polar phase."}}, "notes_on_the_results": {"doubts": ["Of two searches for the stress-free polar phase, before any neutral vacancy was added, the less distorted cell was kept, which lay 19% of the way to another phase or variant. The other, at 44%, was 23 meV per formula unit lower in r²SCAN+rVV10.", "In LDA, the polar phase relaxed to a structure nearer to the tetragonal phase. It ended 0.22 Å rms from the pure tetragonal phase, with 0 atoms over 0.7 Å from its sites, and 14% of the way to the polar phase."]}, "run_times": ["tighter r²SCAN+rVV10 relaxations of the phases in our DFT code, 12 runs (94 atoms): 47 to 179 s each on 8 vCPUs (AMD EPYC, Intel Xeon).", "one route's r²SCAN+rVV10 relaxations and elastic bands in our DFT code, with starts and steps from PET-MAD, 3 runs (94 atoms): 427 to 2,262 s each on 8 vCPUs (AMD EPYC, Intel Xeon).", "r²SCAN+rVV10 single points in our DFT code, with a search for lower electronic states and Bader charges (94 atoms): 1,714 s on 8 vCPUs (Intel Xeon).", "the phases, bands and saddle relaxed again in r²SCAN, in our DFT code, with steps from PET-MAD (94 atoms): 755 s on 8 vCPUs (Intel Xeon).", "tighter r²SCAN relaxations of the phases in our DFT code (94 atoms): 718 s on 8 vCPUs (Intel Xeon).", "r²SCAN single points in our DFT code, with a search for lower electronic states (94 atoms): 1,116 s on 8 vCPUs (Intel Xeon).", "the phases, bands and saddle relaxed again in PBEsol, in our DFT code, with steps from PET-MAD (94 atoms): 364 s on 8 vCPUs (Intel Xeon).", "tighter PBEsol relaxations of the phases in our DFT code (94 atoms): 184 s on 8 vCPUs (Intel Xeon).", "PBEsol single points in our DFT code, with a search for lower electronic states (94 atoms): 528 s on 8 vCPUs (Intel Xeon).", "the phases, bands and saddle relaxed again in LDA, in our DFT code, with steps from PET-MAD (94 atoms): 601 s on 8 vCPUs (Intel Xeon).", "tighter LDA relaxations of the phases in our DFT code (94 atoms): 159 s on 8 vCPUs (Intel Xeon).", "LDA single points in our DFT code, with a search for lower electronic states (94 atoms): 102 s on 8 vCPUs (AMD EPYC).", "HSE06 single points in our DFT code, with a search for lower electronic states (94 atoms): 2,175 s on 16 vCPUs (Intel Xeon).", "r²SCAN+rVV10 single points in our DFT code, with a search for lower electronic states and Berry phases (94 atoms): 499 s on 8 vCPUs (Intel Xeon).", "r²SCAN+rVV10 single points in our DFT code, with a search for lower electronic states, 2 runs (94 atoms): 281 to 556 s each on 8 vCPUs (Intel Xeon)."]}